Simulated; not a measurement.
{"defect": "interstitial O", "place": "0.0 Å into the Ge from interface 2, Ge(001) under GeO₂", "stack": "GeO₂ on Ge(001)", "series": ["interstitial O in a stack of GeO₂ on Ge(001), by its depth at interface 2, Ge(001) under GeO₂"], "model": "The clean cell has 193 atoms and is 11.4 × 11.4 Å in the plane. It repeats 18 Å of Ge and 11 Å of amorphous GeO₂, with no vacuum. In the plane the Ge has r²SCAN's lattice constant (a = 5.677 Å). The film is one small, fully bonded network of about 3.6 g/cm³, which stands in for the glass. The channel's atoms with one, two and three bonds to O number 4, 4 and 0 at interface 1, and 1, 4 and 3 at interface 2. The cell is one of 48 networks that were annealed by switching bonds under a model of springs, with six H atoms on chosen sorts of site. The learned potential PET-MAD relaxed the lowest, and r²SCAN chose among eight for a low energy, a clean gap, a small field in the channel and a usual density. The cell was aged until 47 anneals and pushes with PET-MAD proposed nothing that r²SCAN put 0.01 eV lower. r²SCAN then relaxed its atoms and its period. A real interface has many local structures, and this is only one.", "method": "Plane-wave PAW DFT in our DFT code, with waves that fade out about a cutoff of 510 eV and end at 561, the one k-point (¼, ¼, ¼) and 0.01 eV of Gaussian smearing. The meta-GGA r²SCAN and the screened hybrid HSE06 each relaxed all the atoms, at a fixed lattice. The learned potential PET-MAD, which knows no charge, relaxed 122 starts near this site and proposed 22 forms. Rough neutral single points, and then the relaxed states' orbitals, suggested which charges could be stable with the Fermi level between about -1.6 and 2.0 eV on HSE06's scale below. No charge past ±4 was tried, nor past ±2 in a cell that differs from the clean one only by an O atom or an added H. r²SCAN relaxed the likeliest forms, and some that were built by rule, with the charge +1, 0, −1 or −2. In each charge that it held, it also relaxed any new form among the lowest two that another learned potential found from those forms and 32 or more distortions. That search had two rounds, whose starts and forms are counted together, repeats included. The second had more and other distortions, and handed up to twice as many forms to r²SCAN. HSE06 relaxed the lowest of them and further starts, with the charge +1, 0, −1 or −2. Each charge's lowest state was then solved again, in every functional, with a free spin and a search for lower electronic states. A charge counts only if it stays at the defect. Its periodic images are removed by this study's own solution of Komsa and Pasquarello's model, with a Gaussian charge and a fitted dipole between layers of calculated permittivity, lined up at the far atoms. As a check, HSE06 relaxed each state again in a cell of twice the area, without that search. A layer's band edges are calculated apart, in the same functional on a k-mesh, and lined up by the potential at its inner atoms. They are the bulk material's, and lack a thin layer's confinement, though a monolayer's are those of the lone sheet. A crystal's have r²SCAN's shift from spin–orbit coupling, which nothing else has, and a glass's lie in the tails of its bands. No energy has vibrations or temperature.", "known_errors": "Against 10 measured levels of dangling bonds at Si and SiC under SiO₂, HSE06 was 0.58 eV off on average (28% of the gap). That failed our check, as it did no better between like cases than predicting no change. On Si its +1/0 levels were on average 0.31 eV too low (28%), and its 0/−1 levels 0.13 eV too high (12%). On SiC those of a C adatom over a second-layer C, which may not be the measured centre, were 2.01 eV too high (62%). Against 46 measured levels of main-group defects in bulk crystals, placed in the middle of such stacks' channels, HSE06 gave a value for 43, and was 0.13 eV off on average (7% of the gap). That missed our marks, but beat predicting no change between like cases. Against 24 measured levels of transition metals placed likewise, HSE06 was 0.18 eV off on average (13% of the gap). That passed our check. Against 9 measured levels in insulators, which are less surely assigned, HSE06 gave a value for 7, and was 0.54 eV off on average (8% of the insulator's calculated gap), mostly too low. That missed our marks, but beat predicting no change between like cases. Against 36 measured valence offsets at insulators, HSE06 was 0.73 eV off on average (36% of their size), mostly too low. That missed our marks, but beat predicting no change between like cases. HSE06's isotropic hyperfine couplings were a median of 22% from 9 measured ones. That missed our marks, but beat predicting no change between like cases. This stack's HSE06 barrier for holes from Ge into amorphous GeO₂, as a mean over its interfaces, is 0.64 eV (16%) under the median of 3 laboratories' measurements, which span 0.9 eV. A 4×4 k-mesh moved r²SCAN's formation energies of seven defects by up to 0.03 eV (about 1%) in a stack on Si that is 12 Å wide, and a Si vacancy's by 0.18 eV (about 5%) in one of 11 Å. The search for forms had one round unless the method says two, and it can miss a lower one, above all in a glass. After one round, a harder search put some charge over 0.1 eV lower in r²SCAN in 18 of 70 random defects, by 0.55 eV on average (19% of those formation energies) and up to 1.3. After two, a third round did so in 8 of 50 others, by 0.47 eV on average (23% of those formation energies) and up to 1.0. A state with fewer than two unpaired electrons had our DFT code's light search for lower electronic states, and its standard one lowered none of 180 such states. In 139 defects, VASP's r²SCAN levels on the same structures differed by 0.02 eV on average (0.8% of the first layer's HSE06 gap).", "notes": ["In HSE06's charge −1 and −2 the defect's rebonding has left Ge13 short of a bond, about 5 Å away and 2.8 Å into the Ge from interface 2, Ge(001) under GeO₂. In charge −1 an unpaired electron is centred there. A carrier on such an atom counts as staying at the defect, but the place given and the model of the images don't follow it there. ", "A cell of twice the area moves HSE06's energy of charge −1 by +0.17 eV, so the values aren't converged to better than that.", "At a level outside the gap of Ge, one of the two charges would in time give its carrier to those bands. It stays at the defect here, since this thin cell's gap is wider or its own atoms hold it."], "conventions": "Edges, levels and orbitals count from each functional's own valence edge of Ge, where that layer comes nearest to the defect. A formation energy has the Fermi level there, and exchanges atoms with O₂ molecules. Atoms keep their numbers in the clean stack. The near atoms' places count from the defect's centre, with z across the layers. Each is at its periodic image nearest that, so a bond may cross the cell's edge. An IAO charge is an atom's charge in our DFT code's intrinsic atomic orbitals. A distortion includes any shift of whole layers against each other, which so small a cell can exaggerate.", "band_edges_eV": {"HSE06": {"Ge": {"valence": 0.0, "conduction": 0.67}, "amorphous GeO₂": {"valence": -3.17, "conduction": 2.02}}, "HISS": {"Ge": {"valence": 0.0, "conduction": 0.93}, "amorphous GeO₂": {"valence": -3.66, "conduction": 2.62}}, "TASK": {"Ge": {"valence": 0.0, "conduction": 0.73}, "amorphous GeO₂": {"valence": -2.77, "conduction": 2.46}}, "r²SCAN": {"Ge": {"valence": 0.0, "conduction": 0.26}, "amorphous GeO₂": {"valence": -2.48, "conduction": 1.46}}, "G₀W₀ from HSE06, in the bulk crystal, on HSE06's scale, with no like correction to the defect's levels": {"known_error": "G₀W₀'s edges aren't shown to be better than the hybrids'.", "Ge": {"valence": -0.51, "conduction": 0.27}}}, "lowest held charges as the Fermi level rises through the gap of Ge": {"HSE06": ["0"], "HISS": ["0"], "TASK": ["0"], "r²SCAN": ["0"]}, "charge_transition_levels": [{"charges": "0/−1", "eV": {"HSE06": 2.55, "HISS": 3.19, "TASK": 2.53, "r²SCAN": 2.09}, "against Ge": {"over the conduction edge": ["HSE06", "HISS", "TASK", "r²SCAN"]}, "in_HSE06": {"both_charges_can_be_the_lowest": false, "mass_weighted_distortion_angstrom_root_u": 20.0, "note": "The two charges differ in their bonds, so the distortion and any relaxation energy include that rebonding, which may have a barrier.", "from the edges of Ge, eV": {"over_valence": 2.55, "under_conduction": -1.88}, "from the edges of amorphous GeO₂, eV": {"over_valence": 5.71, "under_conduction": -0.53}, "at the fixed atoms of charge −1": {"vertical_level_eV": 0.04, "relaxation_energy_eV": 2.51}, "eV in a cell of twice the area": 2.72}}, {"charges": "0/−2", "eV": {"HSE06": 1.49, "HISS": 1.95, "TASK": 1.42, "r²SCAN": 1.17}, "against Ge": {"over the conduction edge": ["HSE06", "HISS", "TASK", "r²SCAN"]}, "in_HSE06": {"both_charges_can_be_the_lowest": true, "mass_weighted_distortion_angstrom_root_u": 20.8, "note": "The two charges differ in their bonds, so the distortion and any relaxation energy include that rebonding, which may have a barrier.", "from the edges of Ge, eV": {"over_valence": 1.49, "under_conduction": -0.83}, "from the edges of amorphous GeO₂, eV": {"over_valence": 4.66, "under_conduction": 0.53}, "eV in a cell of twice the area": 1.56}}, {"charges": "−1/−2", "eV": {"HSE06": 0.44, "HISS": 0.71, "TASK": 0.3, "r²SCAN": 0.26}, "against Ge": {"in the gap": ["HSE06", "HISS", "TASK", "r²SCAN"]}, "in_HSE06": {"both_charges_can_be_the_lowest": false, "mass_weighted_distortion_angstrom_root_u": 4.9, "from the edges of Ge, eV": {"over_valence": 0.44, "under_conduction": 0.23}, "from the edges of amorphous GeO₂, eV": {"over_valence": 3.61, "under_conduction": 1.58}, "at the fixed atoms of charge −1": {"relaxation_energy_eV": 0.3}, "eV in a cell of twice the area": 0.39}}], "U = E(q+1) + E(q−1) − 2E(q), in eV, by q": {"−1": {"HSE06": -2.11, "HISS": -2.48, "TASK": -2.24, "r²SCAN": -1.83}}, "charge_states": [{"charge": "0", "formation_energy_eV": {"HSE06": -2.7, "HISS": -3.13, "r²SCAN": -2.77}, "in_HSE06": {"net_spin_moment_mu_B": 0, "atoms": [{"atom": "O194", "bonds_angstrom": {"Ge128": 1.715, "Ge3": 1.758}, "bond_angles_degrees": [171.4], "iao_charge": -0.83}, {"atom": "Ge3", "bonds_angstrom": {"O194": 1.758, "Ge11": 2.44, "Ge12": 2.446, "Ge4": 2.494}, "bond_angles_degrees": [105.6, 108.1, 108.9, 109.4, 111.0, 113.6], "iao_charge": 0.53, "iao_charge_in_the_clean_stack": -0.04}, {"atom": "Ge128", "bonds_angstrom": {"O194": 1.715, "O178": 1.738, "O168": 1.74, "O163": 1.742}, "bond_angles_degrees": [103.7, 105.0, 106.2, 112.1, 114.8, 115.3], "iao_charge": 1.67, "iao_charge_in_the_clean_stack": 1.3}], "new_bonds_angstrom": {"Ge3–O194": 1.76, "Ge128–O194": 1.71}, "broken_bonds_angstrom": {"Ge3–Ge128": 3.46}, "largest_move_of_a_host_atom_angstrom": {"within 5 Å": 0.53, "beyond": 0.49}, "included_correction_for_periodic_images_eV": 0.0, "near_atoms_angstrom": {"O194": [0.0, 0.0, 0.0], "Ge128": [-0.59, -0.19, -1.6], "Ge3": [0.42, 0.37, 1.67], "H101": [-1.85, -1.76, 0.94], "O163": [0.83, -0.32, -2.59], "O168": [-1.6, -1.6, -1.58], "O178": [-1.66, 1.07, -2.15], "H102": [2.56, 2.16, 0.17], "Ge4": [2.23, 2.08, 1.65], "Ge11": [-1.51, 1.27, 2.87], "Ge12": [1.32, -1.54, 2.9], "O143": [-2.32, 2.89, -0.02], "Ge130": [-1.98, 2.73, -1.72], "O184": [3.33, -2.28, 0.2], "Ge8": [-3.19, 2.28, 1.38], "Ge6": [-2.81, -2.79, 1.51], "O169": [-0.58, 3.63, -2.23]}}, "change of HSE06's formation energy in a cell of twice the area, eV": 0.0, "higher_forms_without_the_electronic_search": {"r²SCAN": [{"eV_higher": 0.04, "net_spin_moment_mu_B": 0, "new_bonds_angstrom": {"Ge3–O194": 1.79, "Ge128–O194": 1.74}, "broken_bonds_angstrom": {"Ge3–Ge128": 3.23}}, {"eV_higher": 2.07, "net_spin_moment_mu_B": 0, "new_bonds_angstrom": {"Ge2–O194": 1.74, "Ge128–O194": 1.91}, "broken_bonds_angstrom": {"Ge2–Ge13": 3.58}}, {"eV_higher": 4.17, "net_spin_moment_mu_B": 0, "new_bonds_angstrom": {"Ge2–O194": 1.81, "O161–O194": 1.48}, "broken_bonds_angstrom": {"Ge2–O161": 2.4}}]}}, {"charge": "−1", "formation_energy_eV": {"HSE06": -0.16, "HISS": 0.06, "r²SCAN": -0.68}, "in_HSE06": {"net_spin_moment_mu_B": 1, "atoms": [{"atom": "O194", "bonds_angstrom": {"Ge2": 1.743, "Ge128": 1.883}, "bond_angles_degrees": [135.1], "iao_charge": -0.84}, {"atom": "Ge13", "bonds_angstrom": {"Ge21": 2.457, "Ge5": 2.464, "Ge18": 2.475}, "bond_angles_degrees": [103.7, 106.9, 110.4], "iao_charge": -0.01, "iao_charge_in_the_clean_stack": -0.15}, {"atom": "Ge2", "bonds_angstrom": {"O194": 1.743, "O184": 1.771, "O161": 1.782, "Ge12": 2.443}, "bond_angles_degrees": [101.3, 108.5, 108.7, 109.1, 114.0, 114.9], "iao_charge": 1.27, "iao_charge_in_the_clean_stack": 0.93}], "new_bonds_angstrom": {"Ge2–O194": 1.74, "Ge128–O194": 1.88}, "broken_bonds_angstrom": {"Ge2–Ge13": 3.5}, "largest_move_of_a_host_atom_angstrom": {"within 5 Å": 1.26, "beyond": 0.5}, "hirshfeld_spins": {"Ge13": 0.42}, "hyperfine_couplings_MHz": [{"atom": "Ge13", "isotope": "Ge-73", "isotropic": -173.0, "principal_values": [-217.5, -151.0, -150.5]}, {"atom": "Ge30", "isotope": "Ge-73", "isotropic": -14.5, "principal_values": [-20.1, -11.8, -11.5]}, {"atom": "Ge5", "isotope": "Ge-73", "isotropic": 11.9, "principal_values": [7.2, 13.8, 14.7]}, {"atom": "Ge21", "isotope": "Ge-73", "isotropic": -9.3, "principal_values": [-13.7, -7.7, -6.5]}], "localised_orbitals": [{"eV": 0.9, "spin": "down", "filling": 0.0, "share_on_the_near_atoms": 0.53, "largest_shares": {"Ge13": 0.28, "Ge21": 0.05, "Ge30": 0.05, "Ge5": 0.04}}], "included_correction_for_periodic_images_eV": 0.07, "near_atoms_angstrom": {"Ge128": [-0.2, -0.51, -1.05], "Ge3": [0.25, 0.39, 1.34], "O178": [-1.01, 1.19, -1.11], "O194": [0.62, -2.13, -0.54], "O163": [0.93, -0.26, -2.4], "O168": [-1.74, -1.27, -1.55], "H101": [-1.9, -1.7, 0.97], "Ge2": [1.75, -2.6, 0.7], "Ge12": [1.18, -1.4, 2.76], "Ge4": [2.1, 2.08, 1.55], "Ge11": [-1.56, 1.35, 2.69], "H102": [2.57, 2.26, 0.13], "Ge130": [-1.83, 2.61, -1.61], "O143": [-2.75, 3.17, -0.21], "Ge6": [-2.88, -2.74, 1.5], "O184": [3.45, -2.49, 0.22], "Ge8": [-3.32, 2.41, 1.28], "O169": [-0.67, 3.76, -2.25], "O161": [1.58, -4.35, 1.0], "Ge13": [4.06, -4.24, 2.75], "Ge18": [2.79, 5.53, 4.16], "Ge21": [5.55, -2.99, 4.26], "Ge5": [5.38, 5.65, 1.27]}}, "change of HSE06's formation energy in a cell of twice the area, eV": 0.17}, {"charge": "−2", "formation_energy_eV": {"HSE06": 0.28, "HISS": 0.77, "r²SCAN": -0.42}, "in_HSE06": {"net_spin_moment_mu_B": 0, "atoms": [{"atom": "O194", "bonds_angstrom": {"Ge2": 1.752, "Ge128": 1.861}, "bond_angles_degrees": [133.7], "iao_charge": -0.84}, {"atom": "Ge2", "bonds_angstrom": {"O194": 1.752, "O184": 1.77, "O161": 1.78, "Ge12": 2.441}, "bond_angles_degrees": [102.9, 106.1, 107.2, 110.9, 111.9, 117.2], "iao_charge": 1.25, "iao_charge_in_the_clean_stack": 0.93}, {"atom": "Ge13", "bonds_angstrom": {"Ge21": 2.471, "Ge5": 2.496, "Ge18": 2.509}, "bond_angles_degrees": [94.7, 98.7, 101.4], "iao_charge": -0.17, "iao_charge_in_the_clean_stack": -0.15}], "new_bonds_angstrom": {"Ge2–O194": 1.75, "Ge128–O194": 1.86}, "broken_bonds_angstrom": {"Ge2–Ge13": 3.31}, "largest_move_of_a_host_atom_angstrom": {"within 5 Å": 1.36, "beyond": 0.51}, "included_correction_for_periodic_images_eV": 0.15, "near_atoms_angstrom": {"Ge128": [-0.25, -0.49, -1.05], "Ge3": [0.24, 0.42, 1.34], "O178": [-1.02, 1.22, -1.15], "O194": [0.48, -2.13, -0.55], "O163": [0.92, -0.26, -2.38], "O168": [-1.8, -1.21, -1.59], "H101": [-1.91, -1.71, 0.98], "Ge2": [1.68, -2.61, 0.64], "Ge12": [1.16, -1.41, 2.7], "Ge4": [2.1, 2.1, 1.57], "Ge11": [-1.57, 1.38, 2.67], "H102": [2.59, 2.28, 0.15], "Ge130": [-1.86, 2.62, -1.61], "O184": [3.32, -2.45, 0.0], "O143": [-2.81, 3.15, -0.22], "Ge6": [-2.89, -2.75, 1.52], "Ge8": [-3.38, 2.41, 1.29], "O169": [-0.7, 3.77, -2.26], "O161": [1.5, -4.37, 0.84], "Ge13": [3.89, -4.01, 2.66], "Ge18": [2.89, 5.57, 4.13], "Ge21": [5.55, -3.09, 4.25], "Ge5": [5.3, -5.61, 1.35]}}, "change of HSE06's formation energy in a cell of twice the area, eV": 0.13, "higher_forms_without_the_electronic_search": {"r²SCAN": [{"eV_higher": 0.54, "net_spin_moment_mu_B": 0, "new_bonds_angstrom": {"Ge1–O194": 1.78, "Ge6–O194": 1.87}, "broken_bonds_angstrom": {"Ge1–Ge10": 3.18}}, {"eV_higher": 0.67, "net_spin_moment_mu_B": 0, "new_bonds_angstrom": {"Ge2–O194": 1.81, "Ge3–O194": 1.89}, "broken_bonds_angstrom": {"Ge2–Ge13": 3.06}}]}}], "to_add_to_HSE06's_formation_energies_eV": {"with O from amorphous GeO₂ that is in equilibrium with the element Ge": 2.42}, "charges_tried_and_not_held": {"HSE06": {"+1": "a hole lay in the stack's own filled states, wholly or in part"}, "r²SCAN": {"+1": "a hole lay in the stack's own filled states, wholly or in part"}}, "agreement_of_the_functionals": {"formation_energies_of_one_sign": "1 of 3"}, "run_times": ["r²SCAN relaxation in our DFT code (193 atoms): 119 s on 16 vCPUs (AMD EPYC).", "search of the defect's forms with the learned potential PET-MAD, 2 runs (194 atoms): 382 to 589 s each on 16 vCPUs (AMD EPYC, Intel Xeon).", "r²SCAN single point with a search for lower states in our DFT code (193 atoms): 159 s on 16 vCPUs (AMD EPYC).", "r²SCAN rough single points on the proposed forms in our DFT code, 6 runs (194 atoms): 116 to 195 s each on 16 vCPUs (AMD EPYC 9755, Intel Xeon 6975P-C).", "r²SCAN relaxation in our DFT code, 20 runs (193 to 194 atoms): 12 to 25 s each on one H100.", "relaxations with a learned potential, and not DFT, 4 runs (194 atoms): 5 to 8 s each on one shared H100.", "r²SCAN single point with a search for lower states in our DFT code, 3 runs (194 atoms): 13 to 15 s each on one H100.", "HSE06 relaxation in our DFT code (193 atoms): 317 s on 32 vCPUs (AMD EPYC).", "HSE06 single point with a search for lower states in our DFT code (193 atoms): 48 s on one H200.", "HSE06 relaxation in our DFT code, 7 runs (194 to 387 atoms): 22 to 107 s each on one H100.", "HSE06 single point with a search for lower states in our DFT code, 5 runs (194 atoms): 42 to 48 s each on one H100.", "HISS single point with a search for lower states in our DFT code, 3 runs (194 atoms): 57 to 58 s each on one H100.", "HISS single point with a search for lower states in our DFT code (193 atoms): 60 s on one H200.", "TASK single point with a search for lower states in our DFT code, 3 runs (194 atoms): 14 to 17 s each on one H100.", "TASK single point with a search for lower states in our DFT code (193 atoms): 150 s on 16 vCPUs (AMD EPYC).", "HSE06 relaxation in our DFT code (386 atoms): 55 s on one H200."]}